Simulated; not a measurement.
{"formula": "BaTiO3", "space_group": "Pm-3m", "property": "relaxed structure and ground state", "method": {"name": "r²SCAN+rVV10", "program": "dft", "in_general": "The crystal is relaxed with density functional theory in a plane-wave PAW code, using r²SCAN+rVV10, with spin. That is r²SCAN, a meta-GGA functional, with the nonlocal rVV10 term for dispersion forces. DFT starts from a learned potential's guess (PET-MAD or PET-OMat) where that lies near the starting structure, and from the starting structure too where the guess goes far. A few collinear magnetic orders are tried wherever a moment survives, and the relaxation keeps the starting symmetry unless such an order lowers it. All this is at 0 K, for perfectly ordered crystals, without zero-point energy, spin–orbit coupling or a Hubbard U."}, "structure": {"cell": {"a": 3.983}, "sites": [["Ba", "1a", 0, 0, 0], ["Ti", "1b", 0.5, 0.5, 0.5], ["O", "3c", 0, 0.5, 0.5]], "relaxed_in": "r²SCAN+rVV10", "starting_structure": "a calculated one from the Materials Project", "before_relaxation": {"space_group": "Pm-3m", "cell": {"a": 3.993}, "sites": [["Ba", "1a", 0, 0, 0], ["Ti", "1b", 0.5, 0.5, 0.5], ["O", "3c", 0, 0.5, 0.5]]}}, "values": {"volume_Å3_per_atom": 12.63, "density_g_per_cm3": 6.13, "formation_energy_eV_per_atom": -3.484, "cohesive_energy_eV_per_atom": 6.62, "band_gap_eV": 2.19, "least_direct_gap_eV": 2.29, "magnetic_order": "none"}, "measured": ["Measured at 298 K, in space group P4mm: a = 3.990 Å and c = 4.023 Å (Aimi et al., Journal of the Ceramic Society of Japan, 2020; COD 1559964). The relaxed volume is 1.3% smaller. The relaxed crystal is more symmetric than the measured one: its cell's shape differs by strains of up to 0.6%, and its atoms are displaced by up to 0.11 Å."], "notes_on_the_results": {"notes": ["Relaxed BaTiO₃: space group Pm-3m, 5 atoms in the primitive cell, 12.63 Å³ per atom, 6.13 g/cm³", "Neighbours: Ba has 12 O at 2.82 Å [BaO₁₂ cuboctahedron]. Ti has 6 O at 1.99 Å [TiO₆ octahedron]. O has 2 Ti at 1.99 Å (180° apart) and 4 Ba at 2.82 Å. The shortest Ba–Ti distance is 3.45 Å, Ba–Ba 3.98 Å and Ti–Ti 3.98 Å.", "Formation energy: −3.484 eV per atom, from bcc Ba (space group Im-3m), ω-Ti (space group P6/mmm, lower in r²SCAN+rVV10 than its usual form) and O₂ molecules.", "Magnetism: no moments survive from a start with parallel spins.", "Band gap (r²SCAN+rVV10): 2.19 eV, indirect, from R to Γ. The least direct gap is 2.29 eV, at Γ."]}, "run_times": {"this_calculation": ["The learned potential PET-MAD, first guess at the structure, which DFT may not use (5 atoms): 10 s on 4 vCPUs (AMD EPYC).", "r²SCAN+rVV10 single point, 2 runs (5 atoms): 4 s (686 k-points) and 9 s (128 k-points, spin-polarised) on 4 vCPUs (AMD EPYC).", "r²SCAN+rVV10 relaxation (5 atoms, 128 k-points, 4 steps): 4 s on 4 vCPUs (AMD EPYC).", "r²SCAN+rVV10 single point with band energies, 2 runs (5 atoms, 128 k-points): 2 s (bands at 44 k-points) and 2 s (bands at 4 k-points) on 4 vCPUs (AMD EPYC).", "Together these used 2.1 vCPU-minutes."]}}